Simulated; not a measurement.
{"formula": "GaNbO4", "space_group": "C2/m", "property": "Raman spectrum", "method": {"name": "harmonic modes at Γ, from force constants, Born charges and Raman tensors by perturbation theory in r²SCAN, with Placzek's formula for a powder's areas at 532 nm and 300 K, off resonance", "program": "The DFT code, with our own scripts for the modes, their symmetries and their areas", "known_error": "In our tests on 40 insulators, half of 110 measured Raman lines were met within 1.4%, and nine in ten within 7%; the line of largest area was the one that is measured strongest in 8 of 10 crystals (whose spectra we took from memory), and no efficiency was set against a measured one."}, "notes": ["Strongest means of largest area. Widths aren't calculated, and a narrow line may stand taller.", "The remaining notes are on the crystal's structure and ground state.", "In a wide-gap oxide of Ti, V, Nb, Ta, Mo or W, the gap in r²SCAN is typically 0 to 15% below the measured edge of absorption, by our tests."], "values": {"lines_allowed_by_symmetry": 18, "strongest_line_cm-1": 910, "strongest_line_percent_of_area": 22, "strongest_line_efficiency_1e-9_per_cm_per_sr": 280, "total_efficiency_1e-9_per_cm_per_sr": 1300, "lines": [{"frequency_cm-1": 111, "symmetry": "Bg", "area_percent_of_strongest": 36, "kinetic_energy_and_motion": "Nb 82%"}, {"frequency_cm-1": 142, "symmetry": "Ag", "area_percent_of_strongest": 20, "kinetic_energy_and_motion": "Nb 54%, Ga 32%"}, {"frequency_cm-1": 266, "symmetry": "Bg", "area_percent_of_strongest": 27, "kinetic_energy_and_motion": "O 94%"}, {"frequency_cm-1": 274, "symmetry": "Ag", "area_percent_of_strongest": 33, "kinetic_energy_and_motion": "O 45%, Ga 33%, Nb 22%"}, {"frequency_cm-1": 345, "symmetry": "Ag", "area_percent_of_strongest": 32, "kinetic_energy_and_motion": "O 73%, Nb 17%"}, {"frequency_cm-1": 434, "symmetry": "Ag", "area_percent_of_strongest": 35, "kinetic_energy_and_motion": "O 75%, Nb 21%"}, {"frequency_cm-1": 529, "symmetry": "Bg", "area_percent_of_strongest": 58, "kinetic_energy_and_motion": "O 94%; stretches Nb–O"}, {"frequency_cm-1": 910, "symmetry": "Ag", "area_percent_of_strongest": 100, "kinetic_energy_and_motion": "O 93%; stretches Nb–O and Ga–O"}], "other_lines_cm-1": [156, 178, 189, 241, 301, 410, 462, 490, 694, 769], "optical_modes_by_where_symmetry_allows_them": {"Raman": "12Ag + 6Bg", "infrared": "5Au + 10Bu"}, "mean_electronic_permittivity": 4.22}, "structure": {"cell": {"a": 12.491, "b": 3.795, "c": 6.622, "beta": 107.9}, "sites": [["Ga", "4i", 0.1976, 0, 0.316], ["Nb", "4i", 0.1035, 0, 0.7323], ["O", "4i", 0.0543, 0, 0.3649], ["O", "4i", 0.1379, 0, 0.0162], ["O", "4i", 0.259, 0, 0.6454], ["O", "4i", 0.3621, 0, 0.2979]], "relaxed_in": "r²SCAN", "starting_structure": "a measured one from the Crystallography Open Database"}, "ground_state": {"method": "r²SCAN", "program": "dft", "energy_above_hull_meV_per_atom": 0, "magnetic_order": "none"}, "notes_on_the_results": {"notes": ["Of the 18 lines, 8 are described in full. What is described has about 75% of the area, and takes in the 8 strongest.", "A separate calculation of its harmonic spectrum, by frozen waves, found no imaginary mode at its own wavevectors.", "The remaining notes are on the crystal's structure and ground state.", "The crystal's relaxation began in space group C2 with 12 atoms in the primitive cell, and ended within 0.03 Å of the higher symmetry of space group C2/m."]}, "run_times": {"this_property": ["r²SCAN DFPT Γ-point phonons, permittivity and Born charges with their ground state (12 atoms, 72 k-points, 288-point k-mesh for the field's response in a reduced basis): 9.7 min on 16 vCPUs (Intel Xeon).", "r²SCAN DFPT Raman tensors and χ⁽²⁾ with their ground state (12 atoms, 48 k-points, 144-point k-mesh for the field's response in a reduced basis): 5.0 min on 16 vCPUs (AMD EPYC).", "Together these used 3.9 vCPU-hours."]}}